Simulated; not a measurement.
{"property": "how strain changes a hop's barrier", "host": "diamond", "formula": "C", "defect": "an interstitial Mg", "symbol": "Mg_i", "method": "Plane-wave PAW DFT, in a supercell of 256 sites with one k-point away from Γ, Gaussian smearing of 0.01 eV and no symmetry, at 0 K and without vibrations, dispersion or spin–orbit coupling. The starts are the lowest form and the highest saddle of the lowest path for long-range travel that a search with elastic bands had found in r²SCAN, without strain and with an older build. r²SCAN relaxed the atoms to 0.005 eV/Å without strain, and to 0.01 at each strain of the series. The saddle, to twice those forces, came from a minimum-mode search that tested its curvature and order once but not its ends, and was mostly followed by relaxations across that mode and our own Newton steps along it. HSE06 and PBEsol each moved the atoms again, without strain. Each method has its own lattice and elastic constants, and its cutoff's middle is 450 eV in r²SCAN, 390 eV in HSE06 and 390 eV in PBEsol. Each relaxed cell was searched for lower electronic states. A strained one starts from the unstrained structure and magnetic order, so another form may come lower under strain. Dipoles come from the stress less the perfect supercell's, averaged over the defect's own symmetry. Charged formation energies have Kumagai and Oba's correction, with r²SCAN's static permittivity and its slope in the strain. Their dipoles take the band edge's own slope, in place of the program's estimated offset. A barrier is a plain difference of energies.", "known_error": "This kind missed its check against measurements. The main methods missed five measured migration volumes, all small, by 93% of their mean size on average. Only one was in a host with a gap, germanium, where r²SCAN has the right sign but over twice the size. No saddle's anisotropy was checked. A migration volume can depend on the supercell's size, mostly in oxides and Ge. In r²SCAN a larger supercell changed 13 of 77 migration volumes by over 10% and 0.5 Å³, with a median of 19% among those. Ten of them were among the 32 in oxides, and two among the five in Ge.", "definitions": "Strain and stress are positive in tension. The conventional cell's a lies along x and its b in the plane of x and y, and tensors are listed as xx, yy, zz, yz, xz and xy. The elastic dipole is minus the formation energy's slope in the strain, with the atoms' chemical potentials fixed. The relaxation volume is that energy's slope in the pressure, where 1 Å³ is 6.24 meV/GPa. It's the crystal's change of volume at a fixed number of sites. An atom's listed neighbours are only its nearest, and may leave out bonds that are over about a tenth longer. A charged defect's values depend on where its electrons go, and have the Fermi level tied to the valence band's top unless they name the conduction band. Where a strain splits either edge, dipoles and slopes take its mean. The barrier is the saddle's energy over the lowest form's, which needn't lie beside it, and leaves out the defect's formation. The migration dipole is the saddle's less the mean over the lowest form's orientations, and a positive migration volume means that pressure raises the barrier. Under biaxial strain the crystal is a film on the named plane with a free face, and under uniaxial stress a bar along the named direction with free sides, both by linear elasticity. Slopes are for the printed orientation under each equivalent plane or direction. The series takes at each sign the one that lowers the energy most, as if the defect could turn, and does so for the form and the saddle separately, so it gives the easiest copy of this hop, which needn't be enough for long-range travel. The barrier's slopes hold only while a strain splits the lowest form's orientations by less than kT.", "notes": ["This charge needn't be the stable one at a given Fermi level."], "host_crystal": {"space_group": "Fd-3m", "a_b_c_Å": {"r²SCAN": [3.56, 3.56, 3.56], "HSE06": [3.545, 3.545, 3.545], "PBEsol": [3.554, 3.554, 3.554]}, "volume_per_atom_Å3": {"r²SCAN": 5.64, "HSE06": 5.57, "PBEsol": 5.61}, "bulk_modulus_GPa": {"r²SCAN": 451, "HSE06": 471, "PBEsol": 451}, "elastic_constants_in_r²SCAN_GPa": {"C11": 1113, "C12": 120, "C44": 588}, "band_gap_eV": {"r²SCAN": 4.36, "HSE06": 5.33, "PBEsol": 4.03}, "gap_under_pressure_meV_per_GPa": {"r²SCAN": 5.1, "HSE06": 5.3, "PBEsol": 5.0}}, "lowest_form": {"charge": 2, "net_spin_μB": 0, "structure_in_r²SCAN": {"point_group_within_0.04_Å": "-43m", "in_words": "One Mg lies between the sites, with 4 C at 1.73 Å and 6 C at 1.92 Å.", "nearest_atoms_Å": ["Mg 0.00 0.00 0.00", "C -1.00 -1.00 1.00", "C 1.00 1.00 1.00", "C 1.00 -1.00 -1.00", "C -1.00 1.00 -1.00", "C 0.00 0.00 1.92", "C 0.00 0.00 -1.92", "C 0.00 -1.92 0.00", "C 1.92 0.00 0.00", "C -1.92 0.00 0.00", "C 0.00 1.92 0.00"]}, "Bader_charges_and_volumes_in_r²SCAN": "Mg +1.64 e and 2.9 Å³", "elastic_dipole_eV": {"r²SCAN": [41.1, 41.1, 41.1, 0.0, 0.0, 0.0], "HSE06": [41.1, 41.1, 41.1, 0.0, 0.0, 0.0], "PBEsol": [40.4, 40.4, 40.4, 0.0, 0.0, 0.0]}, "relaxation_volume_Å3": {"r²SCAN": 14.6, "HSE06": 14.0, "PBEsol": 14.4}, "relaxation_volume_with_the_Fermi_level_at_the_conduction_band_Å3": {"r²SCAN": 16.3, "HSE06": 15.7, "PBEsol": 16.0}}, "saddle": {"charge": 2, "net_spin_μB": 0, "structure_in_r²SCAN": {"point_group_within_0.04_Å": "-3m", "in_words": "One Mg lies between the sites, with 6 C at 1.75 Å and 8 C at 2.27 to 2.36 Å.", "nearest_atoms_Å": ["Mg 0.00 0.00 0.00", "C -0.52 -1.58 -0.52", "C 1.58 0.52 -0.52", "C 0.52 -0.52 -1.58", "C -0.52 0.52 1.58", "C -1.58 -0.52 0.52", "C 0.52 1.58 0.52", "C -1.31 1.31 -1.31", "C 1.31 -1.31 1.31", "C -2.28 0.43 -0.43", "C 0.43 -0.43 2.28", "C -0.43 2.28 -0.43", "C 0.43 -2.28 0.43", "C 2.28 -0.43 0.43", "C -0.43 0.43 -2.28"]}, "Bader_charges_and_volumes_in_r²SCAN": "Mg +1.65 e and 3.0 Å³", "elastic_dipole_eV": {"r²SCAN": [45.0, 45.0, 45.0, 14.0, -14.0, 14.0], "HSE06": [44.9, 44.9, 44.9, 14.0, -14.0, 14.0], "PBEsol": [44.1, 44.1, 44.1, 13.6, -13.6, 13.6]}, "relaxation_volume_Å3": {"r²SCAN": 16.0, "HSE06": 15.3, "PBEsol": 15.7}, "relaxation_volume_with_the_Fermi_level_at_the_conduction_band_Å3": {"r²SCAN": 17.6, "HSE06": 17.0, "PBEsol": 17.3}}, "hop": {"largest_moves_between_its_ends": "Mg by (-0.9, 0.9, -0.9) Å", "barrier_eV": {"r²SCAN": 2.03, "HSE06": 2.18, "PBEsol": 1.95}, "migration_dipole_eV": {"r²SCAN": [3.8, 3.8, 3.8, 14.0, -14.0, 14.0], "HSE06": [3.8, 3.8, 3.8, 14.0, -14.0, 14.0], "PBEsol": [3.7, 3.7, 3.7, 13.6, -13.6, 13.6]}, "migration_volume_Å3": {"r²SCAN": 1.4, "HSE06": 1.3, "PBEsol": 1.3}, "slopes_of_the_barrier": {"meV_per_%_of_biaxial_strain": {"(0 0 1), (0 1 0), (1 0 0)": {"r²SCAN": -68, "HSE06": -66, "PBEsol": -64}}, "meV_per_%_of_strain_under_uniaxial_stress": {"[1 1 0], [1 0 -1], [0 1 1]": {"r²SCAN": -176, "HSE06": -174, "PBEsol": -169}, "[1 -1 0], [1 0 1], [0 1 -1]": {"r²SCAN": 108, "HSE06": 109, "PBEsol": 105}}}, "classical_rates_with_an_assumed_prefactor_of_1e13_per_s": {"at_400_°C": {"log10_of_hops_per_s": {"r²SCAN": -2.2, "HSE06": -3.4, "PBEsol": -1.6}, "factor_at_1_GPa_of_pressure": {"r²SCAN": 0.86, "HSE06": 0.87, "PBEsol": 0.87}, "range_of_the_methods_in_decades": 1.7}, "at_1000_°C": {"log10_of_hops_per_s": {"r²SCAN": 5.0, "HSE06": 4.4, "PBEsol": 5.3}, "factor_at_1_GPa_of_pressure": {"r²SCAN": 0.93, "HSE06": 0.93, "PBEsol": 0.93}, "range_of_the_methods_in_decades": 0.9}}}, "agreement_of_the_methods": "Each of the defect's volumes and slopes has 3 methods. Of the 8 that aren't close to zero, they agree on every sign, and their range is a median 4% of the largest size.", "series_in_r²SCAN": {"hydrostatic_pressure": {"volume_change_%": [-1.5, 0.0, 1.5], "pressure_GPa": [6.97, 0.0, -6.56], "lowest_form": {"mean_distance_from_Mg_to_its_10_nearest_C_Å": [1.833, 1.843, 1.853]}, "saddle": {"mean_distance_from_Mg_to_its_6_nearest_C_Å": [1.737, 1.746, 1.755]}, "barrier_eV": [2.09, 2.033, 1.975]}, "biaxial_strain_on_(0 0 1)_unless_another_is_named": {"strain_%": [-2.0, -1.0, 0.0, 1.0, 2.0], "stress_GPa": [-26.07, -12.54, 0.0, 11.62, 22.38], "volume_change_per_unit_strain": 1.78, "lowest_form": {"mean_distance_from_Mg_to_its_10_nearest_C_Å": [1.82, 1.832, 1.843, 1.855, 1.867]}, "saddle": {"mean_distance_from_Mg_to_its_6_nearest_C_Å": [1.724, 1.735, 1.746, 1.757, 1.769]}, "barrier_eV": [2.163, 2.1, 2.033, 1.963, 1.891]}, "uniaxial_stress_along_[1 1 0]_unless_another_is_named": {"strain_%": [-1.0, 0.0, 1.0], "stress_GPa": [-12.3, 0.0, 11.54], "volume_change_per_unit_strain": 0.88, "lowest_form": {"mean_distance_from_Mg_to_its_10_nearest_C_Å": [1.838, 1.843, 1.849]}, "saddle": {"direction": ["[1 -1 0]", null, "[1 1 0]"], "mean_distance_from_Mg_to_its_6_nearest_C_Å": [1.743, 1.746, 1.754]}, "barrier_eV": [1.92, 2.033, 1.857]}}, "run_times": ["r²SCAN relaxation and search for lower states of the perfect supercell, in the DFT code (256 atoms): 114 s on 8 vCPUs (AMD EPYC).", "r²SCAN relaxation and search for lower states, in the DFT code (257 atoms): 94 s on 8 vCPUs (AMD EPYC).", "r²SCAN relaxations and searches for lower states under strain of the perfect supercell, in the DFT code, 4 runs (256 atoms): 117 to 201 s each on 8 vCPUs (AMD EPYC).", "r²SCAN relaxations and searches for lower states under strain, in the DFT code (257 atoms): 750 s on 8 vCPUs (AMD EPYC).", "r²SCAN saddle search and search for lower states, in the DFT code (257 atoms): 489 s on 8 vCPUs (AMD EPYC).", "r²SCAN saddle searches and searches for lower states under strain, in the DFT code (257 atoms): 557 s on 8 vCPUs (AMD EPYC).", "HSE06 relaxation and search for lower states of the perfect supercell, in the DFT code (256 atoms): 571 s on 8 vCPUs (AMD EPYC).", "HSE06 relaxation and search for lower states, in the DFT code (257 atoms): 27 s on one H200.", "HSE06 saddle search and search for lower states, in the DFT code (257 atoms): 31 s on one H200.", "PBEsol relaxation and search for lower states of the perfect supercell, in the DFT code (256 atoms): 39 s on 8 vCPUs (AMD EPYC).", "PBEsol relaxation and search for lower states, in the DFT code (257 atoms): 80 s on 8 vCPUs (AMD EPYC).", "PBEsol saddle search and search for lower states, in the DFT code (257 atoms): 77 s on 8 vCPUs (AMD EPYC)."]}